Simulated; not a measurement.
{"formula": "Rb2CaSn2S4", "space_group": "C2/m", "property": "Bader charges", "method": {"name": "r²SCAN+rVV10, with Bader's analysis of the density", "program": "our DFT code", "known_error": "In our tests on over 100 crystals, our DFT code's and VASP's mean charges of an element differed by 0.01 e in the median, and by about 0.3 e at most, in perchlorates, where our DFT code's match a calculation with all the electrons."}, "notes": ["Sites are numbered by element in the order of the structure's list, and are given only where an element's atoms differ by 0.05 e or more.", "A Bader charge is not an oxidation state: in a salt it's usually smaller, and in an alloy it also counts how the atoms share the space.", "Our own script averages the atoms' charges, and gives any maximum of the density on a bond between two like atoms of a non-metal or metalloid to those atoms.", "The values leave out spin–orbit coupling.", "The remaining notes are on the crystal's structure and ground state.", "The gap in r²SCAN+rVV10 is typically 20 to 30% too narrow, by our tests."], "values": {"mean_charges_e": {"Rb": 0.81, "Ca": 1.51, "Sn": 0.85, "S": -1.21}, "charges_of_unlike_sites_e": {"S1": -1.16, "S2": -1.27}, "mean_basin_volumes_Å3": {"Rb": 28.1, "Ca": 13.4, "Sn": 24.0, "S": 34.9}}, "structure": {"cell": {"a": 17.164, "b": 4.036, "c": 8.418, "beta": 118.05}, "sites": [["Rb", "4i", 0.1137, 0, 0.5399], ["Ca", "2a", 0, 0, 0], ["Sn", "4i", 0.3066, 0, 0.9453], ["S", "4i", 0.1814, 0, 0.2433], ["S", "4i", 0.4603, 0, 0.1979]], "relaxed_in": "r²SCAN+rVV10", "starting_structure": "a calculated one from the Alexandria database"}, "ground_state": {"method": "r²SCAN+rVV10", "program": "our DFT code", "energy_above_hull_meV_per_atom": 33, "magnetic_order": "none"}, "run_times": {"this_property": ["Our DFT code, r²SCAN+rVV10 single point with Bader charges (9 atoms, 160 k-points): 40 s on 4 vCPUs (Intel Xeon)."]}}